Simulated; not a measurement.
{"formula": "Y4Pt", "space_group": "I4/m", "property": "Bader charges", "method": {"name": "r²SCAN, with Bader's analysis of the density", "program": "our DFT code", "known_error": "In our tests on over 100 crystals, our DFT code's and VASP's mean charges of an element differed by 0.01 e in the median, and by about 0.3 e at most, in perchlorates, where our DFT code's match a calculation with all the electrons."}, "notes": ["A Bader charge is not an oxidation state: in a salt it's usually smaller, and in an alloy it also counts how the atoms share the space.", "Our own script averages the atoms' charges, and gives any maximum of the density on a bond between two like atoms of a non-metal or metalloid to those atoms.", "Electrons between the atoms, as in an electride, count as an atom's unless the density has a maximum there.", "The values leave out spin–orbit coupling.", "The remaining notes are on the crystal's structure and ground state.", "r²SCAN can give a metal moments that are too large, or that the real one lacks, and can choose the wrong order."], "values": {"mean_charges_e": {"Y": 0.7, "Pt": -2.82}, "mean_basin_volumes_Å3": {"Y": 26.3, "Pt": 37.6}}, "structure": {"cell": {"a": 8.889, "c": 3.615}, "sites": [["Y", "8h", 0.242, 0.4274, 0], ["Pt", "2a", 0, 0, 0]], "relaxed_in": "r²SCAN", "starting_structure": "a calculated one from the Alexandria database"}, "ground_state": {"method": "r²SCAN", "program": "our DFT code", "energy_above_hull_meV_per_atom": 75, "magnetic_order": "antiferromagnetic"}, "run_times": {"this_property": ["Our DFT code, r²SCAN single point with Bader charges, 2 runs (10 atoms, 324 k-points, spin-polarised): 54 to 68 s each on 16 vCPUs."]}}